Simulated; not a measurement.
{"formula": "BaPt(AsO4)2", "space_group": "C2/m", "property": "infrared spectrum", "method": {"name": "r²SCAN, from the harmonic vibrations at Γ and the Born charges", "program": "dft", "known_error": "In our tests of r²SCAN on 200 measured infrared and Raman lines of 41 crystals, half of the frequencies were within 1.6% and nine in ten within 7%, soft ones worst, but no intensity was compared with a measurement."}, "notes": ["By symmetry, the optical modes are 9Ag + 6Bg, seen in Raman spectra alone; and 7Au + 11Bu, seen in infrared spectra alone.", "Only a few kinds of bond are examined in naming a mode's motion, so it may also stretch others.", "The lines are at their harmonic, transverse frequencies. Stability away from Γ wasn't calculated. Intensities are areas, averaged over directions and for a mole of the formula as it's written. A relative one has the largest as 100, and is null where symmetry forbids the line. Brackets give the direction of the field that is absorbed. Only the main shares of the kinetic energy are given.", "The values leave out spin–orbit coupling.", "The remaining notes are on the crystal's structure and ground state.", "In our tests on compounds of Rh, Ir, Pd, Pt or Au with oxygen or a halogen, the gap in r²SCAN was typically 30 to 50% narrower than HSE06's, which may itself be too wide."], "structure": {"cell": {"a": 8.154, "b": 5.436, "c": 7.888, "beta": 95.17}, "sites": [["Ba", "2a", 0, 0, 0], ["Pt", "2c", 0, 0, 0.5], ["As", "4i", 0.3732, 0, 0.6948], ["O", "4i", 0.2443, 0, 0.5148], ["O", "4i", 0.312, 0, 0.8899], ["O", "8j", 0.0001, 0.2466, 0.3108]], "relaxed_in": "r²SCAN", "starting_structure": "a calculated one, made by putting other elements into a structure from the Materials Project or the Crystallography Open Database and relaxing it with the learned potential PET-OMat"}, "values": {"infrared_active_lines": 18, "strongest_line_cm-1": 723, "its_intensity_km_per_mol": 2153, "total_intensity_km_per_mol": 7268, "highest_polar_longitudinal_frequency_cm-1": 903, "lines": [{"frequency_cm-1": 57, "symmetry": "Au (∥ b)", "relative_intensity": 4, "raman_active": false, "kinetic_energy": "Ba 73%"}, {"frequency_cm-1": 65, "symmetry": "Bu (⊥ b)", "relative_intensity": 2, "raman_active": false, "kinetic_energy": "Ba 76%"}, {"frequency_cm-1": 112, "symmetry": "Bg", "relative_intensity": null, "raman_active": true, "kinetic_energy": "O 97%", "motion": "turns AsO₄ groups"}, {"frequency_cm-1": 131, "symmetry": "Ag", "relative_intensity": null, "raman_active": true, "kinetic_energy": "As 53%, O 47%", "motion": "shifts AsO₄ groups"}, {"frequency_cm-1": 136, "symmetry": "Bu (⊥ b)", "relative_intensity": 6, "raman_active": false, "kinetic_energy": "Ba 77%"}, {"frequency_cm-1": 163, "symmetry": "Au (∥ b)", "relative_intensity": 1, "raman_active": false, "kinetic_energy": "O 85%", "motion": "turns AsO₄ groups"}, {"frequency_cm-1": 168, "symmetry": "Bg", "relative_intensity": null, "raman_active": true, "kinetic_energy": "As 53%, O 47%", "motion": "shifts AsO₄ groups"}, {"frequency_cm-1": 176, "symmetry": "Ag", "relative_intensity": null, "raman_active": true, "kinetic_energy": "As 59%, O 41%", "motion": "shifts AsO₄ groups"}, {"frequency_cm-1": 182, "symmetry": "Bu (⊥ b)", "relative_intensity": 4, "raman_active": false, "kinetic_energy": "O 63%, Pt 25%"}, {"frequency_cm-1": 206, "symmetry": "Au (∥ b)", "relative_intensity": 0, "raman_active": false, "kinetic_energy": "O 97%", "motion": "turns AsO₄ groups"}, {"frequency_cm-1": 246, "symmetry": "Bu (⊥ b)", "relative_intensity": 2, "raman_active": false, "kinetic_energy": "Pt 45%, As 37%, O 17%"}, {"frequency_cm-1": 281, "symmetry": "Au (∥ b)", "relative_intensity": 9, "raman_active": false, "kinetic_energy": "O 60%, Pt 34%"}, {"frequency_cm-1": 285, "symmetry": "Bg", "relative_intensity": null, "raman_active": true, "kinetic_energy": "O 89%", "motion": "turns AsO₄ groups"}, {"frequency_cm-1": 304, "symmetry": "Ag", "relative_intensity": null, "raman_active": true, "kinetic_energy": "O 83%, As 17%", "motion": "bends AsO₄ groups"}, {"frequency_cm-1": 310, "symmetry": "Bu (⊥ b)", "relative_intensity": 5, "raman_active": false, "kinetic_energy": "O 55%, As 26%, Pt 19%", "motion": "bends AsO₄ groups"}, {"frequency_cm-1": 325, "symmetry": "Au (∥ b)", "relative_intensity": 23, "raman_active": false, "kinetic_energy": "O 48%, As 46%", "motion": "bends AsO₄ groups"}, {"frequency_cm-1": 332, "symmetry": "Ag", "relative_intensity": null, "raman_active": true, "kinetic_energy": "O 80%, As 20%", "motion": "bends AsO₄ groups"}, {"frequency_cm-1": 336, "symmetry": "Bu (⊥ b)", "relative_intensity": 11, "raman_active": false, "kinetic_energy": "O 78%, As 20%", "motion": "bends AsO₄ groups"}, {"frequency_cm-1": 372, "symmetry": "Bg", "relative_intensity": null, "raman_active": true, "kinetic_energy": "O 86%", "motion": "bends AsO₄ groups"}, {"frequency_cm-1": 453, "symmetry": "Ag", "relative_intensity": null, "raman_active": true, "kinetic_energy": "O 95%"}, {"frequency_cm-1": 478, "symmetry": "Bg", "relative_intensity": null, "raman_active": true, "kinetic_energy": "O 92%", "motion": "bends AsO₄ groups"}, {"frequency_cm-1": 499, "symmetry": "Au (∥ b)", "relative_intensity": 0, "raman_active": false, "kinetic_energy": "O 89%", "motion": "bends AsO₄ groups"}, {"frequency_cm-1": 505, "symmetry": "Bu (⊥ b)", "relative_intensity": 15, "raman_active": false, "kinetic_energy": "O 87%"}, {"frequency_cm-1": 560, "symmetry": "Ag", "relative_intensity": null, "raman_active": true, "kinetic_energy": "O 88%", "motion": "bends AsO₄ groups"}, {"frequency_cm-1": 588, "symmetry": "Bu (⊥ b)", "relative_intensity": 17, "raman_active": false, "kinetic_energy": "O 81%", "motion": "bends AsO₄ groups"}, {"frequency_cm-1": 723, "symmetry": "Au (∥ b)", "relative_intensity": 100, "raman_active": false, "kinetic_energy": "O 88%", "motion": "stretches As–O antisymmetrically"}, {"frequency_cm-1": 760, "symmetry": "Bu (⊥ b)", "relative_intensity": 76, "raman_active": false, "kinetic_energy": "O 88%", "motion": "stretches As–O antisymmetrically"}, {"frequency_cm-1": 797, "symmetry": "Bg", "relative_intensity": null, "raman_active": true, "kinetic_energy": "O 89%", "motion": "stretches As–O antisymmetrically"}, {"frequency_cm-1": 817, "symmetry": "Bu (⊥ b)", "relative_intensity": 34, "raman_active": false, "kinetic_energy": "O 93%", "motion": "stretches As–O"}, {"frequency_cm-1": 826, "symmetry": "Ag", "relative_intensity": null, "raman_active": true, "kinetic_energy": "O 94%", "motion": "stretches As–O"}, {"frequency_cm-1": 850, "symmetry": "Ag", "relative_intensity": null, "raman_active": true, "kinetic_energy": "O 94%", "motion": "stretches As–O"}, {"frequency_cm-1": 860, "symmetry": "Bu (⊥ b)", "relative_intensity": 29, "raman_active": false, "kinetic_energy": "O 84%, As 15%", "motion": "stretches As–O"}, {"frequency_cm-1": 913, "symmetry": "Ag", "relative_intensity": null, "raman_active": true, "kinetic_energy": "O 79%, As 21%", "motion": "stretches As–O antisymmetrically"}]}, "ground_state": {"method": "r²SCAN", "program": "dft", "energy_above_hull_meV_per_atom": 21, "magnetic_order": "none"}, "notes_on_the_results": {"notes": ["The Born charges, as means over directions and each element's atoms, are 2.86 for Ba, 3.02 for Pt, 3.92 for As and −1.72 for O. A line's dipole needn't follow from the mean Born charges, since their principal values run from 2.34 to 3.84 for Ba, from 2.36 to 3.46 for Pt, from 3.01 to 4.76 for As and from −3.23 to −0.66 for O."]}, "run_times": {"this_property": ["r²SCAN DFPT Γ-point phonons, permittivity and Born charges with their ground state (12 atoms, 96 k-points, further k-points of its own for the field's response): 3.2 min on 4 vCPUs (Intel Xeon Platinum 8259CL)."]}}